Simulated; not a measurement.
{"formula": "CaCrTi(PO4)3", "space_group": "R3c", "property": "infrared spectrum", "method": {"name": "r²SCAN+U (U = 1 eV on Cr and 1.4 eV on Ti), from the harmonic vibrations at Γ and the Born charges, with those charges from Berry phases, and with the electronic permittivity in HSE06", "program": "dft", "known_error": "In our tests of r²SCAN on 200 measured infrared and Raman lines of 41 crystals, half of the frequencies were within 1.6% and nine in ten within 7%, soft ones worst, but no intensity was compared with a measurement; none of those tests was on a magnet."}, "notes": ["In our tests HSE06's electronic permittivity was 5% below the measured one in MnO, and 7 to 25% below PBEsol+U's in four oxides.", "By symmetry, the optical modes are 17A1 + 35E, seen in both Raman and infrared spectra; and 18A2, seen in neither.", "Only a few kinds of bond are examined in naming a mode's motion, so it may also stretch others.", "The lines are at their harmonic, transverse frequencies. Stability away from Γ wasn't calculated. Intensities are areas, averaged over directions and for a mole of the formula as it's written. A relative one has the largest as 100, and is null where symmetry forbids the line. Brackets give the direction of the field that is absorbed. Only the main shares of the kinetic energy are given.", "The remaining notes are on the crystal's structure and ground state.", "In our tests on oxides, the gap in r²SCAN with a U missed measured ones by 0.5 eV on average, and was about as often too wide as too narrow.", "r²SCAN+U can choose the wrong magnetic order, or give one to a crystal that really has none."], "structure": {"cell": {"a": 8.529, "c": 21.72}, "sites": [["Ca", "6a", 0, 0, 0.0003], ["Cr", "6a", 0, 0, 0.1437], ["Ti", "6a", 0, 0, 0.352], ["P", "18b", 0.0007, 0.2894, 0.2477], ["O", "18b", 0.017, 0.2014, 0.1898], ["O", "18b", 0.0289, 0.1894, 0.9145], ["O", "18b", 0.1523, 0.4719, 0.9733], ["O", "18b", 0.166, 0.4801, 0.2501]], "relaxed_in": "r²SCAN+U (U = 1 eV on Cr and 1.4 eV on Ti)", "starting_structure": "a calculated one from the Materials Project"}, "values": {"infrared_active_lines": 52, "strongest_line_cm-1": 933, "its_intensity_km_per_mol": 4196, "total_intensity_km_per_mol": 21523, "highest_polar_longitudinal_frequency_cm-1": 1269, "lines": [{"frequency_cm-1": 44, "symmetry": "A2", "relative_intensity": null, "raman_active": false, "kinetic_energy": "O 100%", "motion": "turns PO₄ groups"}, {"frequency_cm-1": 82, "symmetry": "E (⊥ c)", "relative_intensity": 0, "raman_active": true, "kinetic_energy": "O 85%", "motion": "turns PO₄ groups"}, {"frequency_cm-1": 104, "symmetry": "E (⊥ c)", "relative_intensity": 0, "raman_active": true, "kinetic_energy": "O 82%", "motion": "turns PO₄ groups"}, {"frequency_cm-1": 123, "symmetry": "E (⊥ c)", "relative_intensity": 0, "raman_active": true, "kinetic_energy": "Ca 67%, O 18%"}, {"frequency_cm-1": 134, "symmetry": "A1 (∥ c)", "relative_intensity": 0, "raman_active": true, "kinetic_energy": "O 99%", "motion": "turns PO₄ groups"}, {"frequency_cm-1": 136, "symmetry": "E (⊥ c)", "relative_intensity": 5, "raman_active": true, "kinetic_energy": "Ca 71%, O 24%"}, {"frequency_cm-1": 144, "symmetry": "A2", "relative_intensity": null, "raman_active": false, "kinetic_energy": "O 68%, Ca 17%", "motion": "turns PO₄ groups"}, {"frequency_cm-1": 169, "symmetry": "E (⊥ c)", "relative_intensity": 0, "raman_active": true, "kinetic_energy": "O 53%, Ti 15%"}, {"frequency_cm-1": 170, "symmetry": "A1 (∥ c)", "relative_intensity": 0, "raman_active": true, "kinetic_energy": "O 77%"}, {"frequency_cm-1": 179, "symmetry": "E (⊥ c)", "relative_intensity": 0, "raman_active": true, "kinetic_energy": "O 73%"}, {"frequency_cm-1": 180, "symmetry": "A1 (∥ c)", "relative_intensity": 0, "raman_active": true, "kinetic_energy": "O 72%, P 18%", "motion": "shifts PO₄ groups"}, {"frequency_cm-1": 188, "symmetry": "A2", "relative_intensity": null, "raman_active": false, "kinetic_energy": "O 63%, P 21%"}, {"frequency_cm-1": 190, "symmetry": "E (⊥ c)", "relative_intensity": 0, "raman_active": true, "kinetic_energy": "O 62%"}, {"frequency_cm-1": 211, "symmetry": "E (⊥ c)", "relative_intensity": 1, "raman_active": true, "kinetic_energy": "O 57%, P 22%"}, {"frequency_cm-1": 217, "symmetry": "A1 (∥ c)", "relative_intensity": 2, "raman_active": true, "kinetic_energy": "O 65%, P 20%"}, {"frequency_cm-1": 223, "symmetry": "A2", "relative_intensity": null, "raman_active": false, "kinetic_energy": "O 67%, P 15%"}, {"frequency_cm-1": 227, "symmetry": "E (⊥ c)", "relative_intensity": 0, "raman_active": true, "kinetic_energy": "O 82%"}, {"frequency_cm-1": 234, "symmetry": "A2", "relative_intensity": null, "raman_active": false, "kinetic_energy": "O 66%"}, {"frequency_cm-1": 241, "symmetry": "E (⊥ c)", "relative_intensity": 2, "raman_active": true, "kinetic_energy": "O 70%"}, {"frequency_cm-1": 247, "symmetry": "A1 (∥ c)", "relative_intensity": 8, "raman_active": true, "kinetic_energy": "O 60%, Ca 30%"}, {"frequency_cm-1": 264, "symmetry": "E (⊥ c)", "relative_intensity": 14, "raman_active": true, "kinetic_energy": "O 74%"}, {"frequency_cm-1": 269, "symmetry": "E (⊥ c)", "relative_intensity": 0, "raman_active": true, "kinetic_energy": "O 71%, P 17%", "motion": "shifts PO₄ groups"}, {"frequency_cm-1": 281, "symmetry": "E (⊥ c)", "relative_intensity": 0, "raman_active": true, "kinetic_energy": "O 83%", "motion": "turns PO₄ groups"}, {"frequency_cm-1": 285, "symmetry": "A2", "relative_intensity": null, "raman_active": false, "kinetic_energy": "O 52%, Ca 27%"}, {"frequency_cm-1": 303, "symmetry": "A2", "relative_intensity": null, "raman_active": false, "kinetic_energy": "Cr 36%, O 35%, Ti 23%"}, {"frequency_cm-1": 304, "symmetry": "A1 (∥ c)", "relative_intensity": 0, "raman_active": true, "kinetic_energy": "Ca 53%, O 34%"}, {"frequency_cm-1": 316, "symmetry": "A1 (∥ c)", "relative_intensity": 14, "raman_active": true, "kinetic_energy": "O 54%, Ti 39%"}, {"frequency_cm-1": 328, "symmetry": "E (⊥ c)", "relative_intensity": 34, "raman_active": true, "kinetic_energy": "O 70%, Ti 25%", "motion": "stretches Ti–O"}, {"frequency_cm-1": 340, "symmetry": "E (⊥ c)", "relative_intensity": 0, "raman_active": true, "kinetic_energy": "O 57%, Cr 32%"}, {"frequency_cm-1": 358, "symmetry": "E (⊥ c)", "relative_intensity": 28, "raman_active": true, "kinetic_energy": "O 62%, Ti 19%"}, {"frequency_cm-1": 370, "symmetry": "E (⊥ c)", "relative_intensity": 2, "raman_active": true, "kinetic_energy": "O 71%, Ti 18%"}, {"frequency_cm-1": 377, "symmetry": "A2", "relative_intensity": null, "raman_active": false, "kinetic_energy": "O 73%, P 21%"}, {"frequency_cm-1": 379, "symmetry": "A1 (∥ c)", "relative_intensity": 37, "raman_active": true, "kinetic_energy": "O 53%, Cr 38%"}, {"frequency_cm-1": 389, "symmetry": "A2", "relative_intensity": null, "raman_active": false, "kinetic_energy": "O 33%, Ti 29%, Ca 22%"}, {"frequency_cm-1": 390, "symmetry": "E (⊥ c)", "relative_intensity": 19, "raman_active": true, "kinetic_energy": "O 64%, Cr 33%"}, {"frequency_cm-1": 426, "symmetry": "A1 (∥ c)", "relative_intensity": 0, "raman_active": true, "kinetic_energy": "O 93%", "motion": "bends PO₄ groups"}, {"frequency_cm-1": 430, "symmetry": "A2", "relative_intensity": null, "raman_active": false, "kinetic_energy": "O 92%", "motion": "bends PO₄ groups"}, {"frequency_cm-1": 432, "symmetry": "E (⊥ c)", "relative_intensity": 0, "raman_active": true, "kinetic_energy": "O 73%", "motion": "bends PO₄ groups"}, {"frequency_cm-1": 437, "symmetry": "E (⊥ c)", "relative_intensity": 3, "raman_active": true, "kinetic_energy": "O 95%", "motion": "bends PO₄ groups"}, {"frequency_cm-1": 460, "symmetry": "E (⊥ c)", "relative_intensity": 0, "raman_active": true, "kinetic_energy": "O 97%", "motion": "bends PO₄ groups"}, {"frequency_cm-1": 472, "symmetry": "A1 (∥ c)", "relative_intensity": 0, "raman_active": true, "kinetic_energy": "O 89%", "motion": "bends PO₄ groups"}, {"frequency_cm-1": 477, "symmetry": "A2", "relative_intensity": null, "raman_active": false, "kinetic_energy": "O 73%, Cr 16%", "motion": "bends PO₄ groups"}, {"frequency_cm-1": 531, "symmetry": "E (⊥ c)", "relative_intensity": 0, "raman_active": true, "kinetic_energy": "O 62%, P 37%", "motion": "bends PO₄ groups"}, {"frequency_cm-1": 536, "symmetry": "E (⊥ c)", "relative_intensity": 0, "raman_active": true, "kinetic_energy": "O 60%, P 36%", "motion": "bends PO₄ groups"}, {"frequency_cm-1": 543, "symmetry": "A2", "relative_intensity": null, "raman_active": false, "kinetic_energy": "O 60%, P 39%", "motion": "bends PO₄ groups"}, {"frequency_cm-1": 545, "symmetry": "A1 (∥ c)", "relative_intensity": 0, "raman_active": true, "kinetic_energy": "O 52%, P 37%", "motion": "bends PO₄ groups"}, {"frequency_cm-1": 552, "symmetry": "E (⊥ c)", "relative_intensity": 0, "raman_active": true, "kinetic_energy": "O 55%, P 35%", "motion": "bends PO₄ groups"}, {"frequency_cm-1": 556, "symmetry": "A2", "relative_intensity": null, "raman_active": false, "kinetic_energy": "O 60%, P 38%", "motion": "bends PO₄ groups"}, {"frequency_cm-1": 567, "symmetry": "E (⊥ c)", "relative_intensity": 0, "raman_active": true, "kinetic_energy": "O 63%, P 28%", "motion": "bends PO₄ groups"}, {"frequency_cm-1": 576, "symmetry": "A1 (∥ c)", "relative_intensity": 2, "raman_active": true, "kinetic_energy": "O 58%, P 29%", "motion": "bends PO₄ groups"}, {"frequency_cm-1": 640, "symmetry": "A1 (∥ c)", "relative_intensity": 9, "raman_active": true, "kinetic_energy": "O 57%, P 40%", "motion": "bends PO₄ groups"}, {"frequency_cm-1": 657, "symmetry": "E (⊥ c)", "relative_intensity": 0, "raman_active": true, "kinetic_energy": "O 60%, P 32%", "motion": "bends PO₄ groups"}, {"frequency_cm-1": 674, "symmetry": "E (⊥ c)", "relative_intensity": 1, "raman_active": true, "kinetic_energy": "O 60%, P 30%", "motion": "bends PO₄ groups"}, {"frequency_cm-1": 700, "symmetry": "A2", "relative_intensity": null, "raman_active": false, "kinetic_energy": "O 66%, P 24%", "motion": "bends PO₄ groups"}, {"frequency_cm-1": 933, "symmetry": "E (⊥ c)", "relative_intensity": 100, "raman_active": true, "kinetic_energy": "O 59%, P 40%", "motion": "stretches P–O antisymmetrically"}, {"frequency_cm-1": 942, "symmetry": "E (⊥ c)", "relative_intensity": 10, "raman_active": true, "kinetic_energy": "O 66%, P 34%", "motion": "stretches P–O antisymmetrically"}, {"frequency_cm-1": 971, "symmetry": "A1 (∥ c)", "relative_intensity": 43, "raman_active": true, "kinetic_energy": "O 64%, P 35%", "motion": "stretches P–O antisymmetrically"}, {"frequency_cm-1": 994, "symmetry": "E (⊥ c)", "relative_intensity": 37, "raman_active": true, "kinetic_energy": "O 78%, P 21%", "motion": "stretches P–O"}, {"frequency_cm-1": 1011, "symmetry": "E (⊥ c)", "relative_intensity": 11, "raman_active": true, "kinetic_energy": "O 75%, P 24%", "motion": "stretches P–O"}, {"frequency_cm-1": 1027, "symmetry": "A2", "relative_intensity": null, "raman_active": false, "kinetic_energy": "O 85%", "motion": "stretches P–O"}, {"frequency_cm-1": 1040, "symmetry": "E (⊥ c)", "relative_intensity": 4, "raman_active": true, "kinetic_energy": "O 77%, P 23%", "motion": "stretches P–O"}, {"frequency_cm-1": 1046, "symmetry": "E (⊥ c)", "relative_intensity": 46, "raman_active": true, "kinetic_energy": "O 75%, P 24%", "motion": "stretches P–O"}, {"frequency_cm-1": 1064, "symmetry": "A1 (∥ c)", "relative_intensity": 5, "raman_active": true, "kinetic_energy": "O 95%", "motion": "stretches P–O"}, {"frequency_cm-1": 1090, "symmetry": "A2", "relative_intensity": null, "raman_active": false, "kinetic_energy": "O 74%, P 25%", "motion": "stretches P–O"}, {"frequency_cm-1": 1093, "symmetry": "A1 (∥ c)", "relative_intensity": 8, "raman_active": true, "kinetic_energy": "O 66%, P 34%", "motion": "stretches P–O antisymmetrically"}, {"frequency_cm-1": 1130, "symmetry": "E (⊥ c)", "relative_intensity": 24, "raman_active": true, "kinetic_energy": "O 70%, P 29%", "motion": "stretches P–O antisymmetrically"}, {"frequency_cm-1": 1136, "symmetry": "E (⊥ c)", "relative_intensity": 7, "raman_active": true, "kinetic_energy": "O 70%, P 29%", "motion": "stretches P–O antisymmetrically"}, {"frequency_cm-1": 1159, "symmetry": "A2", "relative_intensity": null, "raman_active": false, "kinetic_energy": "O 69%, P 31%", "motion": "stretches P–O antisymmetrically"}, {"frequency_cm-1": 1204, "symmetry": "A1 (∥ c)", "relative_intensity": 32, "raman_active": true, "kinetic_energy": "O 68%, P 32%", "motion": "stretches P–O antisymmetrically"}, {"frequency_cm-1": 1240, "symmetry": "A2", "relative_intensity": null, "raman_active": false, "kinetic_energy": "O 65%, P 35%", "motion": "stretches P–O antisymmetrically"}]}, "ground_state": {"method": "r²SCAN+U", "program": "dft", "energy_above_hull_meV_per_atom": 0, "magnetic_order": "antiferromagnetic"}, "notes_on_the_results": {"notes": ["The Born charges, as means over directions and each element's atoms, are 2.59 for Ca, 3.62 for Cr, 5.68 for Ti, 4.30 for P and −2.07 for O. A line's dipole needn't follow from the mean Born charges, since their principal values run from 3.55 to 5.09 for P and from −4.49 to −1.03 for O."]}, "run_times": {"this_property": ["r²SCAN+U finite-difference Γ-point phonons with their ground state (36 atoms, 50 k-points, spin-polarised): 31 min on 16 vCPUs (AMD EPYC).", "r²SCAN+U single point with Berry-phase polarisation, 37 runs (36 atoms, 4×4×4 k-mesh, spin-polarised): 23 to 65 s each on 16 vCPUs (AMD EPYC), summing to 31 min.", "HSE06 single point (36 atoms, 2×2×2 k-mesh, spin-polarised): 40 s on 16 vCPUs (AMD EPYC).", "HSE06 DFPT permittivity and Born charges with their ground state (36 atoms, 2×2×2 k-mesh, further k-points of its own for the field's response, spin-polarised): 3.9 min on 32 vCPUs (AMD EPYC).", "Together these used 19 vCPU-hours."]}}